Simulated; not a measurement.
{"formula": "Ba4B2ON4", "space_group": "Cmce", "property": "point defect", "of": {"defect": "O on N's site"}, "method": {"name": "HSE06 supercell at one k-point, with the atoms held where r²SCAN left them after a search in PBEsol, and corrected for its size", "program": "VASP 6.6.1, with our DFT code for the band gap and the permittivities, and pydefect 0.10.1 for the correction"}, "notes": ["Charges from +1 to −1 were calculated, in a supercell of 66 atoms whose images lie 10.3 Å apart. There, at one mean-value k-point, away from Γ, VASP relaxed ten defect structures with PBEsol, and then, with r²SCAN, the best at each charge that the defect held. A relaxation stops, often at its first step in the second functional, once it is predicted to gain under 4 meV more in the first or 8 meV in the second, and that gain is counted. One that runs out of steps may have up to 50 meV left. The size correction (after Kumagai and Oba) uses a static permittivity of 16.3 to 18.0 by axis.", "Only the nearest neighbours are listed, so longer bonds may be left out.", "The remaining notes are on the crystal's structure and ground state.", "The gap in r²SCAN is typically 20 to 30% too narrow, by our tests."], "caution": "Some of these results are doubtful; see the notes after them.", "values": {"host_band_gap_eV": 4.0, "stable_charges": [1, -1], "further_charges_may_be_stable": true, "transition_levels": [{"charges": "+1/-1", "above_valence_band_eV": 3.28, "below_conduction_band_eV": 0.73}]}, "structure": {"cell": {"a": 15.813, "b": 7.295, "c": 7.323}, "sites": [["Ba", "8d", 0.1741, 0, 0], ["Ba", "8f", 0, 0.1936, 0.3065], ["B", "8d", 0.3623, 0, 0], ["O", "4a", 0, 0, 0], ["N", "16g", 0.1342, 0.13, 0.6289]], "relaxed_in": "r²SCAN", "starting_structure": "a measured one from the Crystallography Open Database"}, "ground_state": {"method": "r²SCAN", "program": "our DFT code", "energy_above_hull_meV_per_atom": 0, "magnetic_order": "none"}, "notes_on_the_results": {"notes": ["VASP then ran HSE06 on four of the defect's structures and on the perfect cell, with the atoms held. Those are the states that were stable in r²SCAN or might become so, and the hybrid hasn't tested any other charge. The valence-band top is the perfect cell's highest level, moved by r²SCAN's step from its k-point to the true top, and the gap of 4.0 eV is HSE06's by our DFT code.", "As the Fermi level rises through the gap, the defect's charge goes from +1 to −1. (+1/−1) lies 3.28 eV above the valence-band top and 0.73 eV below the conduction-band bottom. It takes more than one electron at once, but there the charge 0 lies 0.05 eV higher, so near that a negative U isn't shown.", "Counting from the valence-band top, the study from r²SCAN's energies, in the same gap, has (+1/0) at 2.89 eV; (0/−1) unsettled at 3.60 eV. That study's energy at a charge of 0 isn't plain r²SCAN's, whose self-interaction tends to spread a carrier. The trapped electron's energy is taken from its orbital, as calculated in the same structure without that carrier. Not all of that study's levels are settled.", "At a charge of +1, it has 1 B at 1.30 Å, where N had 1 B at 1.34 Å. At a charge of −1, it has 1 B at 1.44 Å, where N had 1 B at 1.34 Å, and lies 0.3 Å off the site.", "With self-interaction taken out, the study in r²SCAN traps an electron 1.11 eV from the conduction-band bottom, at a charge of 0. Methods can differ by half an eV or more on such a carrier, even on one structure.", "HSE06 often makes so wide a gap too narrow, by a few tenths of an eV or, in the widest, by over 2 eV, so levels may lie further from one edge or both than is given, and one just inside the true gap may be missed."], "on_the_method": {"known_error": "This sort of defect wasn't checked systematically, but donors' levels deeper than 0.1 eV were 0.3 eV from measured ones on average, and anion vacancies' 0.5 eV."}}, "run_times": {"this_property": ["Our DFT code, r²SCAN single point (22 atoms, 36 k-points): 8 s on 4 vCPUs (AMD EPYC).", "Our DFT code, HSE06 single point with band energies, 2 runs (22 atoms, 3×3×3 k-mesh): 55 s (bands at 1 k-point) and 2.9 min (bands at 2 k-points) on 16 vCPUs.", "Our DFT code, r²SCAN single point with band energies (22 atoms, 48 k-points, bands at 4 k-points): 15 s on 4 vCPUs (AMD EPYC).", "Our DFT code, r²SCAN DFPT Γ-point phonons, permittivity and Born charges with their ground state (22 atoms, 36 k-points, further k-points of its own for the field's response): 55 s on 16 vCPUs (AMD EPYC).", "pydefect, finite-size charge corrections, 21 runs: 2 to 5 s each on 4 vCPUs, summing to 54 s.", "Its runs, timed or not, include those on the perfect crystal, and the semilocal search for the defect's structures."]}}